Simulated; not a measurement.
{"material": "amorphous SiO₂/largely crystalline HfO₂ with an oxide layer of 75% Ho and 25% Ti", "family": "dipole layers between amorphous silica and largely crystalline hafnia", "design": {"dopant": "Ti", "codopant": "Ho", "share": 75}, "added_cations_1e14_per_cm2": {"Ho": 5.44, "Ti": 1.81}, "method": "Learned potentials made this structure. NEP89 quenched the two films, and PET-MAD relaxed them, and then, with every mass set to 25 u, melted the middle of the stack at 5000 K, held it at 3200 K for 4.5 ps, cooled it to 1400 K in 9 ps and then to 100 K, and relaxed it. r²SCAN in our DFT code at 500 eV (PAW, Γ point, dipole correction) then relaxed it for up to 12 steps, towards 0.12 eV/Å. Atoms tagged 0 stayed where the potentials put them, and those tagged 2 moved as one body. The undoped stacks' and crystalline oxides' values were calculated beforehand in our DFT code, with the same PAW files. A threshold shift is the vacuum step of a blank, which is the same stack with a layer of HfO₂, less this stack's. The learned potential is poor for open 4f shells, so it melted Y in place of Ho, and only the DFT relaxation tells the two apart. There Ho is trivalent, with its 4f electrons held in the core, so their levels are left out of the gap.", "check_against_measurements": "This method missed its check: for six elements, differences between mean shifts were 0.32 V off, where 0.25 was allowed and predicting no change gives 0.44. That supports a large change's direction, and not its size. The other quantities are unchecked. No measured shift was compared for Ho. Measured with Ti alone, in other stacks: about +0.25 V for 1 nm of its oxide (Maeng et al., Applied Physics Letters 96, 082905, 2010).", "limits": "There is no silicon channel, gate metal or fixed charge, and the layer was put at the interface by hand. The potentials have no explicit long-range electrostatics. PET-MAD's energies favour large dipoles more than r²SCAN's do, so it probably exaggerates differences between layers. The slab's free faces can set its gap. The melt's height is fixed by an assumed volume for each oxide, which the added thickness mostly repeats.", "note": "This is one small glass. Its step scatters from glass to glass by 0.6 to 1.2 V, depending on the layer, so only the mean of many is a prediction. A state's shares are as our DFT code divides it among the atoms, and another division would give other shares.", "caution": "Some of these results are doubtful; see the notes after them.", "zero_of_the_shifts": "The blank only adds HfO₂ to HfO₂, which should shift nothing, yet its vacuum step lies 0.26 ± 0.05 V from that of the stack with no layer, for an unknown cause. So the zero of these shifts is unsure by about that much, and those from the blank were mostly more negative than the measured ones. This layer's mean shift is negative from the blank and positive from the stack with no layer, so the calculation doesn't show which way it moves a threshold.", "threshold_shift_of_all_cells_V": {"mean": -0.199, "standard_error": 0.074, "cells": 127, "mean_from_the_stack_with_no_layer": 0.061}, "r2SCAN": {"vacuum_step_hafnia_less_silica_eV": -1.39, "slab_gap_eV": 3.592, "highest_filled_state_shares": {"O": 0.95, "Si": 0.0, "Hf": 0.04, "Ho": 0.0, "Ti": 0.0}, "lowest_empty_state_shares": {"O": 0.2, "Si": 0.0, "Hf": 0.06, "Ho": 0.01, "Ti": 0.72}, "threshold_shift_V": -0.033, "largest_force_left_eV_per_angstrom": 0.105, "dopants": {"Ho": {"effective_coordination_number": 4.98, "oxygen_bond_angstrom": 2.231, "share_of_its_oxygens_on_Si": 0.48, "share_of_its_oxygens_on_Hf": 0.52}, "Ti": {"effective_coordination_number": 4.14, "oxygen_bond_angstrom": 1.839, "share_of_its_oxygens_on_Si": 0.33, "share_of_its_oxygens_on_Hf": 0.44}}, "Si_O_Si_bridges": 40, "oxygens_on_one_Si": 16, "O_O_bonds": 0}, "structure_from_the_learned_potentials": {"cell_angstrom": [10.5, 10.5, 29.0], "elements": "O O Si O O O O O O Si Si O Si Si Si O O O Si O O O Si O O O Si Si O O Si O O O Si O Si O O Si O O O O O Si O Si O Si Si O O Si Si Si O O O O O Si O O O O Si Si O O O O Hf Hf O Hf O O Hf O Hf O O Hf Hf O Hf O Hf O O O O O O Hf O O O O O Hf O Hf O O Hf Hf O O Hf O O O O O O O O O Hf O O O O Hf O O Hf Hf Hf O O Hf O Hf Hf O O O O O Hf O O O O O O O O O Ho O O Ho Ti O Ho Ho Ho Ho O O Ti", "tags": "100001000111110101000100000111101001000111011101100111001001000100101010111212121111222121222211111122111121212122212122121122121111222222221122111111111111111111111", "positions_angstrom": [[4.683, 4.513, 9.967], [2.27, 1.735, 8.379], [4.449, 5.534, 6.181], [8.019, 7.15, 5.189], [8.524, 3.012, 6.413], [7.657, 6.68, 10.77], [5.318, 6.712, 5.44], [0.569, 9.319, 8.629], [6.514, 10.289, 7.679], [2.645, 0.72, 9.618], [2.334, 6.927, 12.315], [4.818, 0.192, 12.662], [10.45, 3.956, 15.606], [8.05, 10.421, 12.817], [6.81, 8.898, 8.496], [7.849, 1.508, 12.435], [5.598, 1.404, 5.816], [8.344, 9.058, 9.101], [6.651, 0.181, 6.081], [6.735, 7.722, 7.386], [9.37, 0.597, 7.832], [5.657, 7.582, 15.421], [8.494, 4.187, 7.526], [1.124, 5.967, 8.304], [9.398, 8.479, 6.88], [2.342, 7.92, 7.158], [1.857, 1.486, 6.791], [8.563, 5.489, 11.425], [6.73, 2.474, 16.414], [1.803, 4.238, 9.999], [7.019, 2.904, 12.43], [7.057, 4.287, 8.226], [3.598, 4.526, 12.153], [2.818, 5.676, 6.087], [5.484, 4.293, 8.571], [0.738, 3.23, 14.315], [4.62, 2.615, 6.314], [8.17, 0.663, 5.644], [8.886, 5.684, 7.11], [4.264, 1.576, 12.132], [7.606, 9.318, 11.722], [3.115, 2.161, 13.214], [1.88, 10.378, 6.559], [3.692, 1.444, 10.599], [8.889, 5.942, 12.931], [0.363, 4.759, 9.27], [4.791, 5.529, 7.776], [3.231, 4.908, 10.61], [5.515, 2.618, 11.957], [1.972, 9.331, 7.792], [1.638, 6.504, 6.838], [7.745, 4.047, 11.508], [9.697, 10.221, 12.927], [6.772, 7.987, 11.242], [9.27, 1.555, 6.509], [6.573, 7.714, 5.767], [1.059, 7.976, 12.141], [0.367, 1.914, 6.232], [4.869, 4.063, 5.581], [6.816, 3.591, 13.927], [4.868, 2.918, 7.915], [9.285, 6.987, 6.227], [3.149, 9.836, 8.784], [6.008, 8.487, 9.855], [9.59, 3.572, 8.554], [6.321, 9.27, 5.294], [7.291, 3.699, 15.518], [9.541, 9.507, 8.136], [1.376, 0.33, 10.58], [3.066, 2.214, 5.994], [9.904, 5.346, 10.455], [0.346, 6.641, 5.836], [5.14, 4.619, 19.683], [8.484, 4.765, 19.629], [9.886, 8.591, 19.426], [3.161, 0.702, 22.274], [6.471, 8.507, 19.426], [8.411, 9.793, 21.795], [0.261, 1.647, 18.217], [6.66, 7.388, 23.809], [6.428, 1.819, 18.285], [4.041, 8.672, 17.885], [10.239, 5.734, 20.161], [4.766, 9.633, 19.712], [10.161, 5.949, 22.285], [3.157, 4.575, 23.759], [8.414, 3.284, 23.382], [2.869, 6.503, 10.824], [4.912, 8.536, 23.379], [3.182, 5.447, 20.19], [1.412, 7.065, 21.993], [4.91, 1.82, 21.988], [4.911, 7.067, 21.991], [3.159, 9.826, 23.742], [6.538, 0.541, 20.117], [8.119, 9.651, 19.487], [3.127, 0.284, 20.203], [8.17, 8.646, 17.555], [4.994, 0.433, 18.005], [10.406, 0.852, 16.298], [10.159, 7.387, 23.808], [3.161, 5.948, 22.285], [1.685, 0.012, 18.01], [2.975, 3.541, 17.179], [0.081, 5.56, 15.668], [8.212, 0.723, 18.092], [6.66, 5.952, 22.282], [2.499, 4.048, 13.704], [10.165, 2.135, 23.802], [6.708, 5.161, 15.885], [8.411, 8.539, 23.38], [10.401, 0.563, 19.972], [8.416, 4.544, 21.802], [1.415, 1.819, 21.983], [1.406, 9.791, 21.795], [2.016, 5.224, 18.025], [6.663, 9.831, 23.751], [9.946, 8.289, 15.78], [4.916, 9.792, 21.796], [10.166, 4.577, 23.76], [1.368, 9.45, 19.716], [3.161, 2.132, 23.809], [6.719, 5.786, 20.18], [3.523, 4.482, 15.328], [4.907, 4.541, 21.803], [4.91, 3.284, 23.384], [7.378, 10.096, 14.255], [6.662, 4.578, 23.753], [9.908, 7.46, 17.635], [1.24, 4.382, 19.704], [3.085, 6.962, 18.625], [3.028, 1.712, 16.422], [8.41, 7.068, 21.991], [10.163, 0.7, 22.276], [6.661, 2.138, 23.805], [1.411, 8.535, 23.38], [6.661, 0.702, 22.277], [3.164, 7.385, 23.811], [10.16, 9.829, 23.75], [8.412, 1.819, 21.989], [4.605, 3.201, 18.33], [4.821, 5.944, 18.194], [1.414, 3.284, 23.381], [1.411, 4.54, 21.8], [1.936, 2.678, 18.921], [3.457, 7.348, 13.392], [3.1, 8.222, 20.168], [1.91, 10.203, 13.226], [1.344, 7.827, 18.17], [8.902, 3.518, 15.574], [5.906, 7.516, 12.526], [9.916, 3.343, 19.184], [4.786, 9.077, 13.976], [6.921, 3.407, 19.402], [1.477, 5.733, 13.089], [8.663, 10.16, 16.029], [3.384, 10.389, 17.146], [0.786, 3.253, 16.803], [5.44, 5.94, 14.14], [1.623, 1.036, 14.863], [10.333, 6.963, 14.04], [6.508, 7.07, 17.377], [8.54, 5.989, 18.011], [3.252, 9.863, 15.482], [0.796, 9.845, 12.006]]}, "structure_after_r2SCAN": {"cell_angstrom": [10.5, 10.5, 29.0], "elements": "O O Si O O O O O O Si Si O Si Si Si O O O Si O O O Si O O O Si Si O O Si O O O Si O Si O O Si O O O O O Si O Si O Si Si O O Si Si Si O O O O O Si O O O O Si Si O O O O Hf Hf O Hf O O Hf O Hf O O Hf Hf O Hf O Hf O O O O O O Hf O O O O O Hf O Hf O O Hf Hf O O Hf O O O O O O O O O Hf O O O O Hf O O Hf Hf Hf O O Hf O Hf Hf O O O O O Hf O O O O O O O O O Ho O O Ho Ti O Ho Ho Ho Ho O O Ti", "tags": "100001000111110101000100000111101001000111011101100111001001000100101010111212121111222121222211111122111121212122212122121122121111222222221122111111111111111111111", "positions_angstrom": [[4.733, 4.511, 9.964], [2.27, 1.735, 8.379], [4.449, 5.534, 6.181], [8.019, 7.15, 5.189], [8.524, 3.012, 6.413], [7.712, 6.603, 10.629], [5.318, 6.712, 5.44], [0.569, 9.319, 8.629], [6.514, 10.289, 7.679], [2.639, 0.712, 9.601], [2.418, 6.91, 12.25], [4.984, 0.089, 12.509], [10.583, 3.826, 15.408], [8.12, 10.348, 12.743], [6.81, 8.898, 8.496], [7.938, 1.415, 12.289], [5.598, 1.404, 5.816], [8.344, 9.061, 9.094], [6.651, 0.181, 6.081], [6.735, 7.722, 7.386], [9.37, 0.597, 7.832], [5.811, 7.473, 15.283], [8.494, 4.187, 7.526], [1.124, 5.967, 8.304], [9.398, 8.479, 6.88], [2.342, 7.92, 7.158], [1.857, 1.486, 6.791], [8.597, 5.414, 11.318], [6.837, 2.375, 16.174], [1.853, 4.2, 9.944], [7.117, 2.818, 12.26], [7.057, 4.287, 8.226], [3.684, 4.503, 12.08], [2.818, 5.676, 6.087], [5.484, 4.293, 8.571], [0.834, 3.114, 14.095], [4.62, 2.615, 6.314], [8.17, 0.663, 5.644], [8.886, 5.684, 7.11], [4.39, 1.476, 12.039], [7.751, 9.189, 11.677], [3.28, 2.079, 13.134], [1.88, 10.378, 6.559], [3.727, 1.391, 10.549], [8.874, 5.854, 12.833], [0.402, 4.73, 9.241], [4.791, 5.529, 7.776], [3.265, 4.89, 10.554], [5.612, 2.539, 11.799], [1.972, 9.331, 7.792], [1.638, 6.504, 6.838], [7.83, 3.952, 11.324], [9.764, 10.171, 12.972], [6.862, 7.899, 11.176], [9.27, 1.555, 6.509], [6.573, 7.714, 5.767], [1.107, 7.919, 12.079], [0.367, 1.914, 6.232], [4.869, 4.063, 5.581], [6.944, 3.529, 13.738], [4.868, 2.918, 7.915], [9.285, 6.987, 6.227], [3.149, 9.836, 8.784], [6.032, 8.464, 9.856], [9.59, 3.572, 8.554], [6.321, 9.27, 5.294], [7.43, 3.602, 15.317], [9.541, 9.507, 8.136], [1.341, 0.353, 10.527], [3.066, 2.214, 5.994], [9.986, 5.327, 10.436], [0.346, 6.641, 5.836], [5.358, 4.489, 19.412], [8.695, 4.615, 19.352], [10.091, 8.439, 19.167], [3.382, 0.544, 21.985], [6.678, 8.362, 19.134], [8.631, 9.636, 21.507], [0.446, 1.511, 17.971], [6.88, 7.231, 23.52], [6.632, 1.672, 18.027], [4.193, 8.57, 17.618], [10.449, 5.596, 19.871], [4.974, 9.49, 19.425], [10.381, 5.792, 21.997], [3.377, 4.418, 23.47], [8.635, 3.127, 23.093], [2.915, 6.481, 10.748], [5.133, 8.379, 23.091], [3.39, 5.303, 19.908], [1.633, 6.908, 21.704], [5.13, 1.662, 21.7], [5.132, 6.91, 21.702], [3.379, 9.668, 23.453], [6.751, 0.391, 19.832], [8.333, 9.513, 19.2], [3.345, 0.14, 19.905], [8.395, 8.501, 17.299], [5.2, 0.298, 17.717], [10.582, 0.739, 16.065], [10.38, 7.23, 23.519], [3.382, 5.791, 21.997], [1.862, -0.124, 17.749], [3.197, 3.411, 16.966], [0.198, 5.433, 15.474], [8.41, 0.576, 17.794], [6.88, 5.794, 21.994], [2.611, 3.959, 13.587], [10.385, 1.977, 23.513], [6.864, 5.064, 15.702], [8.632, 8.382, 23.092], [10.589, 0.403, 19.711], [8.636, 4.386, 21.514], [1.636, 1.662, 21.695], [1.627, 9.634, 21.506], [2.215, 5.093, 17.757], [6.884, 9.674, 23.463], [10.162, 8.166, 15.555], [5.137, 9.635, 21.507], [10.386, 4.42, 23.471], [1.579, 9.294, 19.441], [3.381, 1.974, 23.52], [6.94, 5.649, 19.891], [3.702, 4.418, 15.15], [5.127, 4.384, 21.514], [5.131, 3.127, 23.095], [7.402, 10.036, 14.161], [6.882, 4.421, 23.465], [10.12, 7.306, 17.394], [1.447, 4.247, 19.432], [3.298, 6.827, 18.352], [3.198, 1.607, 16.178], [8.63, 6.911, 21.702], [10.383, 0.543, 21.987], [6.881, 1.98, 23.516], [1.632, 8.378, 23.091], [6.881, 0.545, 21.988], [3.384, 7.228, 23.523], [10.381, 9.672, 23.462], [8.633, 1.662, 21.7], [4.796, 3.044, 18.119], [5.034, 5.82, 17.933], [1.634, 3.126, 23.093], [1.632, 4.382, 21.512], [2.13, 2.542, 18.669], [3.564, 7.349, 13.282], [3.326, 8.066, 19.906], [2.02, 10.16, 13.02], [1.549, 7.685, 17.926], [9.034, 3.39, 15.409], [6.027, 7.393, 12.458], [10.109, 3.192, 18.928], [4.977, 8.981, 13.853], [7.129, 3.271, 19.121], [1.603, 5.687, 13.017], [8.894, 9.994, 15.775], [3.558, 10.282, 16.896], [0.971, 3.127, 16.568], [5.524, 5.831, 14.041], [1.774, 0.954, 14.672], [10.402, 6.828, 13.859], [6.748, 6.922, 17.166], [8.742, 5.847, 17.745], [3.394, 9.777, 15.229], [0.806, 9.793, 11.92]]}, "notes_on_the_results": {"known_limit": "Where our DFT code holds a lanthanide's 4f shell in the core, it uses pslibrary's PAW files with an added f projector. That projector was set by agreement with VASP, so a repeat in VASP isn't wholly independent. "}, "run_times": ["melt and quench of 2 cells with the learned potential PET-MAD, 64 runs (165 atoms): 2,099 to 6,058 s each on 4 vCPUs (AMD EPYC, Intel Xeon).", "r²SCAN relaxation in our DFT code, 128 runs (165 atoms): 140 to 911 s each on 16 vCPUs (AMD EPYC, Intel Xeon).", "HSE06 single point in our DFT code, 4 runs (165 atoms): 481 to 736 s each on 16 vCPUs (AMD EPYC)."]}